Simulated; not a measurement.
{"formula": "CuAs2O4", "space_group": "P4_2/mbc", "property": "the optical frequencies, with the atoms that move in each", "method": {"name": "lattice dynamics at Γ, starting from the crystal as relaxed in r²SCAN+D3", "program": "our DFT code", "run_in": "r²SCAN+D3", "as_run": ["Our DFT code calculated the vibrations at Γ from displacements in r²SCAN+D3, for the relaxed crystal, in its magnetic order."], "in_general": "The harmonic frequencies at the zone centre of the primitive cell are calculated in the ground state's own method and magnetic order, for a metal or an insulator. They leave out the longitudinal shift, anharmonicity and the rest of the zone, so they can't show that a crystal is stable. Against 15 or more crystals' measurements, r²SCAN's and HSE06's highest frequency was typically 2 or 3% off, more if soft. Our DFT code gives the force constants, or VASP the forces on displaced atoms, from which our own scripts take them. The scripts impose the crystal's symmetry and the acoustic sum rule, and find the modes."}, "notes": ["Our DFT code calculated the vibrations at Γ from displacements in r²SCAN+D3, for the relaxed crystal, in its magnetic order."], "structure": {"cell": {"a": 8.568, "c": 5.528}, "sites": [["Cu", "4d", 0, 0.5, 0.25], ["As", "8h", 0.1596, 0.2001, 0], ["O", "8g", 0.2015, 0.7015, 0.25], ["O", "8h", 0.1249, 0.4033, 0]], "relaxed_in": "r²SCAN+D3", "starting_structure": "a measured one from the Crystallography Open Database"}, "values": {"lowest_optical_vibration_at_Γ_in_cm⁻¹": 34, "highest_vibration_at_Γ_without_the_longitudinal_shift_in_cm⁻¹": 788}, "notes_on_the_results": {"notes": ["Optical vibrations at Γ in cm⁻¹, each with the element that has the largest share of its kinetic energy: 34 (72% As), 51 (×2, 66% As), 53 (68% O), 65 (68% As), 71 (×2, 53% As), 72 (73% As), 86 (57% O), 91 (×2, 43% As), 106 (×2, 81% Cu), 119 (69% As), 122 (×2, 86% O), 134 (73% As), 136 (×2, 55% O), 137 (72% As), 141 (71% As), 166 (52% O), 173 (57% O), 177 (×2, 61% As), 189 (55% As), 191 (×2, 64% Cu), 207 (66% As), 221 (57% O), 235 (55% O), 249 (73% As), 252 (×2, 39% O), 263 (82% As), 270 (×2, 60% O), 273 (×2, 57% As), 306 (59% O), 329 (50% O), 377 (57% O), 384 (×2, 82% O), 399 (×2, 98% O), 403 (63% O), 416 (×2, 44% O), 426 (47% O), 432 (73% O), 444 (56% O), 449 (×2, 76% O), 466 (83% O), 491 (86% O), 491 (84% O), 492 (×2, 86% O), 496 (81% O), 507 (×2, 78% O), 511 (77% O), 512 (79% O), 537 (83% O), 562 (99% O), 568 (×2, 93% O), 579 (100% O), 595 (×2, 89% O), 626 (90% O), 648 (92% O), 709 (×2, 89% O), 753 (×2, 90% O), 756 (91% O), 765 (91% O), 787 (90% O), 788 (90% O). In a polar crystal these are the transverse frequencies.", "Each element's frequency in cm⁻¹, if one of its atoms moved in every primitive cell, all in step, with the other atoms held, as a root mean square over sites and directions: Cu 252, As 282 and O 479. The root mean square of all the frequencies at Γ, with the three acoustic ones as zero, is 404 cm⁻¹."]}, "run_times": {"this_calculation": ["Our DFT code, r²SCAN+D3 finite-difference Γ-point phonons with their ground state (28 atoms, 54 k-points, spin-polarised): 13 min on 16 vCPUs (Intel Xeon)."]}}